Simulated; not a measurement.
{"formula": "KMgScCl6", "space_group": "P-31c", "property": "spin–orbit splittings at the band edges", "method": {"name": "r²SCAN with spin–orbit coupling", "program": "dft", "known_error": "In our tests on 11 semiconductors with no atom heavier than tellurium, r²SCAN's split-off energies were typically 5% under the measured ones (in Carrier and Wei, arXiv:cond-mat/0403409), while its gaps are usually too narrow, and its spin splittings have had only one test against measurement (Sakano et al., arXiv:1205.3005)."}, "notes": ["The bands, and so the gap, were made self-consistent with spin–orbit coupling, with no atom moved.", "The crystal has an inversion, which with time reversal keeps every level twofold, so no band's spins are split.", "The remaining notes are on the crystal's structure and ground state.", "The gap of a halide in r²SCAN+rVV10 is typically 25 to 35% too narrow, by our tests."], "values": {"r²SCAN_gap_without_the_coupling_eV": 4.59, "r²SCAN_gap_with_the_coupling_eV": 4.59, "valence_top_at": "M", "conduction_bottom_at": "Γ", "valence_spin_splitting_meV": 0, "valence_spin_splitting_coefficient_α_eV_Å": 0, "conduction_spin_splitting_meV": 0, "conduction_spin_splitting_coefficient_α_eV_Å": 0}, "structure": {"cell": {"a": 6.478, "c": 13.387}, "sites": [["K", "2b", 0, 0, 0], ["Mg", "2c", "1/3", "2/3", 0.25], ["Sc", "2d", "2/3", "1/3", 0.25], ["Cl", "12i", 0.0008, 0.3717, 0.6435]], "relaxed_in": "r²SCAN+rVV10", "starting_structure": "a calculated one from the Alexandria database"}, "ground_state": {"method": "r²SCAN+rVV10", "program": "dft", "energy_above_hull_meV_per_atom": 0, "magnetic_order": "none"}, "notes_on_the_results": {"notes": ["Without the coupling, neither edge is a threefold level that lies clear of the other bands, so no split-off energy is given."]}, "run_times": {"this_property": ["r²SCAN single point, 2 runs (18 atoms): 7 s (32 k-points) and 14 s (108 k-points) on 4 vCPUs (AMD EPYC).", "r²SCAN single point with band energies, 2 runs (18 atoms, 32 k-points): 7 s (bands at 38 k-points) and 8 s (bands at 34 k-points) on 16 vCPUs (AMD EPYC).", "r²SCAN single point with band energies (18 atoms, 32 k-points, bands at 12 k-points): 11 s on 4 vCPUs (AMD EPYC).", "r²SCAN+SOC single point with band energies (18 atoms, 32 k-points, with a search for the band edges over many further k-points): 13 s on 16 vCPUs (AMD EPYC).", "Together these used 9.6 vCPU-minutes."]}}